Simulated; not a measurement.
{"series": "Guests in V, on the host's site", "what_changes": "the guest", "about": "These values are gathered from the members' own records, and the series may have further members that aren't given here. A pair of members is compared in the methods that have both. The methods disagree on it if two put it in opposite orders, each by more than any stated margin, and it's otherwise too close to tell if one is within that margin. Signs are counted likewise. A percentage is null where the mean size is within the margin. Agreement between methods doesn't show that they're right.", "quantities": [{"quantity": "the solution energy from the guest's element, with the replaced atom going to its own pure element, in eV", "methods_and_checks": ["The other methods are single points. These solution energies haven't been checked against measurements."], "members": [{"member": "Li"}, {"member": "Be"}, {"member": "Na"}, {"member": "Mg"}, {"member": "Al"}, {"member": "Si"}, {"member": "K"}, {"member": "Ca"}, {"member": "Sc"}, {"member": "Ti"}, {"member": "Cr"}, {"member": "Mn"}, {"member": "Fe"}, {"member": "Co"}, {"member": "Ni"}, {"member": "Cu"}, {"member": "Zn"}, {"member": "Ga"}, {"member": "Ge"}, {"member": "Y"}, {"member": "Zr"}, {"member": "Nb"}, {"member": "Mo"}, {"member": "Ru"}, {"member": "Rh"}, {"member": "Pd"}, {"member": "Ag"}, {"member": "Cd"}, {"member": "In"}, {"member": "Sn"}, {"member": "La"}, {"member": "Hf"}, {"member": "Ta"}, {"member": "W"}, {"member": "Re"}, {"member": "Os"}, {"member": "Ir"}, {"member": "Pt"}, {"member": "Au"}, {"member": "Bi"}]}, {"quantity": "the migration barrier of the guest and a vacancy as a pair, along the easiest direction, in eV", "methods_and_checks": ["The other methods are single points. In metals, solutes' activation energies by vacancies were on average 6% off the measured ones, and their differences 74%. That misses our mark for the differences."], "members": [{"member": "Li"}, {"member": "Be"}, {"member": "Na"}, {"member": "Mg"}, {"member": "Al"}, {"member": "Si"}, {"member": "K"}, {"member": "Ca"}, {"member": "Sc"}, {"member": "Ti"}, {"member": "V (the host's own)"}, {"member": "Cr"}, {"member": "Mn"}, {"member": "Fe"}, {"member": "Co"}, {"member": "Ni"}, {"member": "Cu"}, {"member": "Zn"}, {"member": "Ga"}, {"member": "Ge"}, {"member": "Y"}, {"member": "Zr"}, {"member": "Nb"}, {"member": "Mo"}, {"member": "Ru"}, {"member": "Rh"}, {"member": "Pd"}, {"member": "Ag"}, {"member": "Cd"}, {"member": "In"}, {"member": "Sn"}, {"member": "La"}, {"member": "Hf"}, {"member": "Ta"}, {"member": "W"}, {"member": "Re"}, {"member": "Os"}, {"member": "Ir"}, {"member": "Pt"}, {"member": "Au"}, {"member": "Bi"}]}, {"quantity": "the activation energy with equilibrium vacancies, in eV", "methods_and_checks": ["The other methods are single points. In metals, solutes' activation energies by vacancies were on average 6% off the measured ones, and their differences 74%. That misses our mark for the differences."], "members": [{"member": "Li"}, {"member": "Be"}, {"member": "Na"}, {"member": "Mg"}, {"member": "Al"}, {"member": "Si"}, {"member": "K"}, {"member": "Ca"}, {"member": "Sc"}, {"member": "Ti"}, {"member": "V (the host's own)"}, {"member": "Cr"}, {"member": "Mn"}, {"member": "Fe"}, {"member": "Co"}, {"member": "Ni"}, {"member": "Cu"}, {"member": "Zn"}, {"member": "Ga"}, {"member": "Ge"}, {"member": "Y"}, {"member": "Zr"}, {"member": "Nb"}, {"member": "Mo"}, {"member": "Ru"}, {"member": "Rh"}, {"member": "Pd"}, {"member": "Ag"}, {"member": "Cd"}, {"member": "In"}, {"member": "Sn"}, {"member": "La"}, {"member": "Hf"}, {"member": "Ta"}, {"member": "W"}, {"member": "Re"}, {"member": "Os"}, {"member": "Ir"}, {"member": "Pt"}, {"member": "Au"}, {"member": "Bi"}]}, {"quantity": "the binding energy of the lowest pair of the guest and a vacancy, positive where they attract, in eV", "methods_and_checks": ["The other methods are single points. In metals, solutes' activation energies by vacancies were on average 6% off the measured ones, and their differences 74%. That misses our mark for the differences."], "members": [{"member": "Li"}, {"member": "Be"}, {"member": "Na"}, {"member": "Mg"}, {"member": "Al"}, {"member": "Si"}, {"member": "K"}, {"member": "Ca"}, {"member": "Sc"}, {"member": "Ti"}, {"member": "Cr"}, {"member": "Mn"}, {"member": "Fe"}, {"member": "Co"}, {"member": "Ni"}, {"member": "Cu"}, {"member": "Zn"}, {"member": "Ga"}, {"member": "Ge"}, {"member": "Y"}, {"member": "Zr"}, {"member": "Nb"}, {"member": "Mo"}, {"member": "Ru"}, {"member": "Rh"}, {"member": "Pd"}, {"member": "Ag"}, {"member": "Cd"}, {"member": "In"}, {"member": "Sn"}, {"member": "La"}, {"member": "Hf"}, {"member": "Ta"}, {"member": "W"}, {"member": "Re"}, {"member": "Os"}, {"member": "Ir"}, {"member": "Pt"}, {"member": "Au"}, {"member": "Bi"}]}]}